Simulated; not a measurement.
{"formula": "Ca2MnTa2O8", "space_group": "C2/c", "property": "lattice thermal conductivity", "of": {"temperature_K": 300}, "method": {"name": "the phonons' Boltzmann equation with three-phonon, four-phonon and isotope scattering but none by spins, and wave-like tunnelling between branches, on forces from r²SCAN+U", "program": "The DFT code, phono3py 4.13 and FourPhonon 1.3, with our own scripts for the force constants", "known_error": "In our test of r²SCAN near 300 K on 44 crystals that are bonded in three dimensions, it lay typically 13% above single crystals' measured values and 50% above polycrystals', and one in ten was off by a factor of 2. None of those was a metal or a magnet, or held hydrogen."}, "notes": ["The crystal is taken as perfectly ordered, and any mixing of its elements on one kind of site, as in a solid solution, would usually lower the conductivity, and greatly if their masses differ widely.", "The conductivity is a mean over directions, for the perfect lattice as it is at 0 K, whether or not that survives to this temperature.", "The force constants were fitted to the forces in 36 randomly displaced supercells, with Born charges found by perturbation theory with PBEsol+U, on the crystal as relaxed in that, with a U of 3.9 eV on Mn.", "The strongest bonds set the cubic forces' share, which says little of a loosely held atom.", "The carriers' medians are weighted by the heat that each mode carries, and that of the free path needn't be the product of the other two. These medians follow whichever modes still carry the heat, so more scattering can raise them.", "Branches are counted from the lowest at each wavevector.", "The phonons' mesh has 210 wavevectors, and a listed mode's share of the heat is that of all its equivalent wavevectors together. The modes nearest Γ also stand for the longer waves that the mesh misses, so their shares, and those of the lowest frequencies, depend on the mesh.", "Tunnelling between branches is in the conductivity, and is left out of the shares of the heat and of the medians.", "The heat capacity and the diffusivity too are the vibrations' alone.", "Wavevectors q are in the reciprocal axes of the conventional cell.", "The values leave out spin–orbit coupling.", "The remaining notes are on the crystal's structure and ground state.", "In our tests on oxides of divalent Mn or Ni, the gap in r²SCAN with a U was mostly too narrow, by up to 1.8 eV.", "r²SCAN+U can choose the wrong magnetic order, or give one to a crystal that really has none."], "structure": {"cell": {"a": 18.979, "b": 6.353, "c": 5.442, "beta": 91.67}, "sites": [["Ca", "8f", 0.2093, 0.1742, 0.2446], ["Mn", "4e", 0, 0.1422, 0.25], ["Ta", "8f", 0.1136, 0.3528, 0.7529], ["O", "8f", 0.0586, 0.1519, 0.5898], ["O", "8f", 0.0717, 0.3785, 0.0847], ["O", "8f", 0.1829, 0.438, 0.4954], ["O", "8f", 0.1856, 0.155, 0.8429]], "relaxed_in": "r²SCAN+U (U = 1.7 eV on Mn)", "starting_structure": "a calculated one from the Materials Project"}, "values": {"conductivity_W_per_m_K": 2.1, "conductivity_by_axis_W_per_m_K": {"a": 1.8, "b": 1.6, "c": 2.8}, "isotopically_pure_conductivity_W_per_m_K": 2.1, "conductivity_in_100_nm_grains_W_per_m_K": 1.8, "conductivity_by_axis_within_one_100_nm_grain_W_per_m_K": {"a": 1.6, "b": 1.5, "c": 2.4}, "frequency_below_which_heat_is_carried_in_100_nm_grains_cm-1": {"50%": 70, "90%": 464}, "percent_of_heat_by_the_lowest_three_branches_in_100_nm_grains": 47, "lattice_thermal_diffusivity_mm2_per_s": 0.81, "isochoric_heat_capacity_MJ_per_m3_K": 2.55, "heat_carriers": {"median_free_path_nm": 8.2, "median_speed_km_per_s": 2.5, "median_lifetime_ps": 3.2, "percent_of_heat_capacity_that_carries_half_the_heat": 0.91}, "frequency_below_which_heat_is_carried_cm-1": {"50%": 55, "90%": 386}, "percent_of_heat_by_frequency_cm-1": {"0 to 100": 67, "100 to 200": 9, "200 to 300": 10, "300 to 400": 4, "400 to 500": 2, "500 to 600": 3, "over 600": 4}, "percent_of_heat_by_branch": {"1": 15, "2": 21, "3": 19, "4": 7, "5": 3, "6": 2, "7 to 78": 34}, "modes_that_carry_the_most_heat": [{"branch": 3, "at": "q = (0, 0, 1/7)", "equivalent_wavevectors": 2, "frequency_cm-1": 54, "speed_km_per_s": 5.9, "lifetime_ps": 12, "percent_of_heat": 7.0}, {"branch": 3, "at": "q = (1/3, 0, 0)", "equivalent_wavevectors": 2, "frequency_cm-1": 30, "speed_km_per_s": 5.1, "lifetime_ps": 17, "percent_of_heat": 3.9}, {"branch": 3, "at": "q = (1/3, 0, −1/7)", "equivalent_wavevectors": 2, "frequency_cm-1": 52, "speed_km_per_s": 5.1, "lifetime_ps": 9.3, "percent_of_heat": 3.2}, {"branch": 2, "at": "q = (1/3, 0, 0)", "equivalent_wavevectors": 2, "frequency_cm-1": 16, "speed_km_per_s": 2.7, "lifetime_ps": 39, "percent_of_heat": 2.5}, {"branch": 2, "at": "q = (1/3, 0, 1/7)", "equivalent_wavevectors": 2, "frequency_cm-1": 32, "speed_km_per_s": 2.8, "lifetime_ps": 25, "percent_of_heat": 2.5}, {"branch": 1, "at": "q = (0, 0, 1/7)", "equivalent_wavevectors": 2, "frequency_cm-1": 24, "speed_km_per_s": 2.7, "lifetime_ps": 20, "percent_of_heat": 2.3}, {"branch": 2, "at": "q = (1/3, 1/5, 0)", "equivalent_wavevectors": 4, "frequency_cm-1": 36, "speed_km_per_s": 2.8, "lifetime_ps": 8.2, "percent_of_heat": 2.0}, {"branch": 4, "at": "q = (1/3, 0, 1/7)", "equivalent_wavevectors": 2, "frequency_cm-1": 65, "speed_km_per_s": 5.5, "lifetime_ps": 5.0, "percent_of_heat": 1.9}], "heat_capacity_weighted_anharmonic_linewidth_percent_of_frequency": 3.9, "cubic_forces_at_classical_thermal_displacements_percent_of_harmonic": 15, "four_phonon_percent_of_heat_carrying_phonons_scattering": 10, "tunnelling_percent_of_conductivity": 31}, "ground_state": {"method": "r²SCAN+U", "program": "dft", "energy_above_hull_meV_per_atom": 78, "magnetic_order": "antiferromagnetic"}, "notes_on_the_results": {"notes": ["The forces are those of the antiferromagnetic state that was calculated, at 0 K. Its spins then have less symmetry than the crystal, so the fit averages the force constants over their domains, and misses the harmonic forces by 0.4%. Heat that the spins carry is left out, and so is their scattering of phonons. That scattering would lower the lattice's part, above all where the spins are disordered. In our test at 300 K, MnF₂, MnO and MnTe, and NiO and Fe₂O₃ with a U, came out at 0.7 to 1.4 times their measured conductivities, but Cr₂O₃ at 3.4 times.", "The conductivity would be 9% higher without four-phonon scattering, and unchanged in the relaxation-time approximation.", "Our own correction for the longest sound waves, which phono3py's mesh samples poorly, gives 10% of the conductivity.", "The grains' walls are taken to scatter every phonon. The conductivity in grains includes 0.64 W/(m K) of tunnelling, which was calculated again with the walls' scattering added to the modes' widths. The values by axis within one grain include tunnelling.", "Tunnelling isn't calculated again for the mean values without four-phonon scattering and with one isotope of each element, but is held at 0.64 W/(m K).", "By the fitted force constants, the lowest optical mode at Γ is 57 cm⁻¹, with 56% of its kinetic energy on Ta, 24% on Ca and 18% on O; and the lowest mode of the waves that double the cell, at the zone-boundary point q = (1, 0, 0), is 37 cm⁻¹, moving the atoms mostly along b, with 54% of its kinetic energy on Ta, 23% on O and 20% on Ca. Under 40 cm⁻¹ the fit can be off by tens of cm⁻¹, and can hide a weak instability. A mode can be low because its atoms are heavy, so these shares needn't show which atom is held most loosely.", "A separate calculation of its harmonic spectrum, by frozen waves, found no imaginary mode at its own wavevectors."]}, "run_times": {"this_property": ["Drawing of randomly displaced supercells: 4 s on 4 vCPUs (Intel Xeon).", "r²SCAN+U single point, 40 runs (spin-polarised): from 37 s (156 atoms, 2 k-points) to 5.1 min (260 atoms, 4 k-points) on 16 vCPUs (Intel Xeon), summing to 73 min.", "PBEsol+U single point, 2 runs (52 atoms, spin-polarised): 24 s (16 k-points) and 43 s (72 k-points) on 16 vCPUs (Intel Xeon).", "PBEsol+U relaxation (52 atoms, 16 k-points, spin-polarised, 7 steps): 69 s on 16 vCPUs (Intel Xeon).", "PBEsol+U single point with band energies, 2 runs (52 atoms, 72 k-points, spin-polarised): 2.4 min (bands at 45 k-points) and 4.7 min (bands at 82 k-points) on 16 vCPUs (Intel Xeon).", "PBEsol+U DFPT permittivity and Born charges with their ground state (52 atoms, 16 k-points, further k-points of its own for the field's response, spin-polarised): 2.5 min on 16 vCPUs (Intel Xeon).", "phono3py and FourPhonon, phonon Boltzmann transport with three-phonon scattering and randomly sampled four-phonon processes, after a fit of force constants to given forces (26 atoms, 210 three-phonon q-points): 8.3 min on 16 vCPUs (AMD EPYC).", "Together these used 25 vCPU-hours."]}}